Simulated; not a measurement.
{"formula": "La8FeCo2", "space_group": "C2/m", "property": "orbital make-up of the electronic states", "method": {"name": "r²SCAN, with Löwdin's projections of the states", "program": "our DFT code", "known_error": "In our tests on 61 crystals, our DFT code and VASP agreed within 0.05 eV on a centre and 1 point on a share nine times in ten, but another choice of orbitals often changes a share by 10 to 60% of itself, and typically moves a centre by 0.1 eV, or by 0.3 for an early metal's d and 0.7 for a metal's p."}, "notes": ["Our DFT code projects the states on free atoms' orbitals, made orthogonal by Löwdin's method, and our own script averages over energy, so counts and shares are approximate.", "A shell's centre is the mean energy of the middle 80% of its filled states, over all its element's atoms, and its marks are the means around their 10% and 90% points. Its count includes its share of the bonds, so a formally empty shell has one too.", "Energies are from the Fermi level, and states are counted down to −12 eV, or −17 for La 5d. A shell may have gaps between its marks, so its centre is a mean and needn't be a level. Weight in a distant band can pull a mark far out, and the centre too.", "Densities of states are of both spins, and are converged to about 5%, except beside narrow peaks and in dips. Those at the Fermi level are averaged over about 0.1 eV, so beside a steep edge they take in its tail.", "The rest of the states lies in shells that aren't named, such as most elements' outer s, or in no orbital, as between the atoms. Most metals' empty p shells aren't projected on, so their neighbours' counts and shares take in part of that weight.", "The d shell of La is wide enough to take in part of the neighbours' states, so its weight in the filled states and at the Fermi level can be too high.", "The f shell of La is empty in the free atom, so its count is mixed in from other states, and its weight in the filled states and at the Fermi level depends much on the projection.", "The remaining notes are on the crystal's structure and ground state.", "r²SCAN puts the magnetic metals Cr, Fe and Co too low in energy beside many of their compounds, so one that has been made can seem unstable, most of all where that element is among its competing phases.", "r²SCAN can give a metal moments that are too large, or that the real one lacks, and can choose the wrong order."], "values": {"filled_shells": {"La 5d": {"electrons_per_atom": 2.3, "centre_eV": -1.37, "lower_mark_eV": -2.5, "upper_mark_eV": -0.3}, "La 4f": {"electrons_per_atom": 0.2, "centre_eV": -1.28, "lower_mark_eV": -2.2, "upper_mark_eV": -0.2}, "Fe 3d": {"electrons_per_atom": 7.0, "centre_eV": -1.48, "lower_mark_eV": -2.2, "upper_mark_eV": -0.8}, "Co 3d": {"electrons_per_atom": 7.9, "centre_eV": -1.67, "lower_mark_eV": -2.3, "upper_mark_eV": -0.9}}, "states_at_the_fermi_level_per_eV_per_atom": 0.94, "mean_states_per_eV_per_atom_in_ranges_from_the_fermi_level": {"−1.5 to 0 eV": 1.36, "−0.3 to 0 eV": 0.95, "0 to 0.3 eV": 1.0, "0 to 1.5 eV": 1.29}, "shares_at_the_fermi_level_percent": {"La 5d": 64, "Co 3d": 9, "La 4f": 6, "Fe 3d": 6, "the rest": 15}, "states_at_the_fermi_level_per_eV_per_atom_of_its_element": {"La 5d": 0.82, "La 4f": 0.082, "Fe 3d": 0.64, "Co 3d": 0.46}}, "structure": {"cell": {"a": 13.086, "b": 7.328, "c": 7.257, "beta": 90.38}, "sites": [["La", "4i", 0.2034, 0, 0.8815], ["La", "4i", 0.2815, 0, 0.4057], ["La", "8j", 0.0332, 0.2452, 0.2584], ["Fe", "2a", 0, 0, 0], ["Co", "4i", 0.1196, 0, 0.5554]], "relaxed_in": "r²SCAN", "starting_structure": "a calculated one from the Alexandria database"}, "ground_state": {"method": "r²SCAN", "program": "our DFT code", "energy_above_hull_meV_per_atom": 178, "magnetic_order": "antiferromagnetic"}, "notes_on_the_results": {"notes": ["Within 1.5 eV of the Fermi level the density of states, per eV and atom and averaged over about 0.1 eV, is highest (2.45) at the lower end of that range. Within 1.5 eV of the Fermi level it is lowest (0.91) at −0.10 eV."]}, "run_times": {"this_property": ["Our DFT code, r²SCAN single point with density of states (22 atoms, 108 k-points, 605-point k-mesh for the density of states, spin-polarised): 9.1 min on 32 vCPUs (Intel Xeon).", "Our DFT code, r²SCAN single point with density of states (22 atoms, 108 k-points, 605-point k-mesh for the density of states, spin-polarised): 9.7 min on 16 vCPUs (Intel Xeon).", "Together these used 7.4 vCPU-hours."]}}